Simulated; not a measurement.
{"formula": "Ba3Al2ZrO8", "space_group": "P-3m1", "property": "effective masses", "method": {"name": "r²SCAN without spin–orbit coupling or phonons, as the bare bands' conductivity masses, averaged over each edge's carriers at 300 K", "program": "The DFT code and BoltzTraP2 26.3.1", "known_error": "We have no test on bands as narrow as its holes', whose masses depend strongly on the functional, and whose real carriers often hop as small polarons, while in our tests the electrons' masses of 12 semiconductors were 8% off HSE06's."}, "notes": ["A carrier's mass is the harmonic mean over directions.", "The distance to the next band is the least at one k-point, among the states within 0.1 eV of the edge.", "The remaining notes are on the crystal's structure and ground state.", "The gap in r²SCAN is typically 20 to 30% too narrow, by our tests."], "structure": {"cell": {"a": 5.765, "c": 7.414}, "sites": [["Ba", "1a", 0, 0, 0], ["Ba", "2d", "1/3", "2/3", 0.3208], ["Al", "2d", "1/3", "2/3", 0.7669], ["Zr", "1b", 0, 0, 0.5], ["O", "2d", "1/3", "2/3", 0.9965], ["O", "6i", 0.1694, 0.8306, 0.6688]], "relaxed_in": "r²SCAN", "starting_structure": "a calculated one from the Alexandria database"}, "values": {"electron_mass_mₑ": 2.2, "electron_masses_by_direction_mₑ": {"in the ab plane": 1.6, "along c": 8.4}, "electron_density_of_states_mass_mₑ": 4.6, "effective_density_of_conduction_states_at_300_K_per_cm3": 2.5e+20, "conduction_bottom_at": "Γ", "distance_to_the_next_conduction_band_eV": 0.0, "hole_mass_mₑ": 4.5, "hole_masses_by_direction_mₑ": {"in the ab plane": 4.3, "along c": 5.0}, "hole_density_of_states_mass_mₑ": 5.5, "effective_density_of_valence_states_at_300_K_per_cm3": 3.3e+20, "valence_top_at": "K", "distance_to_the_next_valence_band_eV": 0.0}, "ground_state": {"method": "r²SCAN", "program": "dft", "energy_above_hull_meV_per_atom": 48, "magnetic_order": "none"}, "run_times": {"this_property": ["r²SCAN single point with band energies, 2 runs (14 atoms, 48 k-points): 15 s (bands at 38 k-points) and 15 s (bands at 29 k-points) on 4 vCPUs (AMD EPYC).", "r²SCAN single point with band energies, 4 runs (14 atoms, 48 k-points): from 9 s (bands at 188 k-points) to 20 s (bands at 320 k-points) on 16 vCPUs, summing to 54 s.", "BoltzTraP2, band interpolation and Boltzmann transport (14 atoms, 6 bands, 441 irreducible k-points): 21 s on 4 vCPUs (AMD EPYC).", "Together these used 18 vCPU-minutes."]}}